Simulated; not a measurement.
{"formula": "CsRbSe2", "space_group": "P-62m", "property": "band gap", "method": {"name": "HSE06, without phonons or spin–orbit coupling, but for the values that name the coupling", "program": "dft", "known_error": "In our tests on 150 semiconductors to which it gave 1 to 4 eV, HSE06 missed the measured gap by 0.3 eV on average, and was up to about 1 eV too narrow in ionic ones."}, "notes": ["The change that spin–orbit coupling makes to the gap is from HSE06 made self-consistent with it.", "In our tests on 16 gaps under 4 eV, HSE06 with the coupling was 0.2 eV narrower than measured on average, and it can be 1 eV narrower in an ionic crystal."], "structure": {"cell": {"a": 9.441, "c": 6.386}, "sites": [["Cs", "3f", 0.3571, 0, 0], ["Rb", "3g", 0.6881, 0, 0.5], ["Se", "2e", 0, 0, 0.1887], ["Se", "4h", "1/3", "2/3", 0.3118]], "relaxed_in": "r²SCAN+rVV10", "starting_structure": "a calculated one from the Open Quantum Materials Database"}, "values": {"band_gap_eV": 2.03, "gap_type": "indirect", "valence_top_at": "K", "conduction_bottom_at": "A", "least_direct_gap_eV": 2.1, "least_direct_gap_at": "A", "band_gap_with_spin_orbit_eV": 1.91, "valence_top_with_spin_orbit_at": "Γ", "least_direct_gap_with_spin_orbit_eV": 2.01}, "ground_state": {"method": "r²SCAN+rVV10", "program": "dft", "energy_above_hull_meV_per_atom": 24, "band_gap_eV": 1.33, "magnetic_order": "none"}, "run_times": {"this_property": ["HSE06 single point with band energies, 2 runs (12 atoms, bands at 4 k-points): 30 s (12 k-points) and 69 s (45 k-points) on 16 vCPUs (Intel Xeon).", "r²SCAN+SOC single point with band energies (12 atoms, 3×3×3 k-mesh, with a search for the band edges over many further k-points): 17 s on 16 vCPUs (Intel Xeon).", "HSE06+SOC single point with band energies (12 atoms, 12 k-points, bands at 2 k-points): 1.8 min on 32 vCPUs (Intel Xeon).", "r²SCAN single point, 2 runs (12 atoms): 21 s (36 k-points) and 23 s (96 k-points) on 4 vCPUs (Intel Xeon).", "r²SCAN single point with band energies (12 atoms, 36 k-points, bands at 44 k-points): 20 s on 16 vCPUs (Intel Xeon).", "r²SCAN single point with band energies (12 atoms, 36 k-points, bands at 23 k-points): 63 s on 4 vCPUs (Intel Xeon).", "Together these used 1.7 vCPU-hours."]}}